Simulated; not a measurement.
{"conductor": "Os2Al3 (Os2Al3 type)", "space_group": "I4/mmm (139)", "shape": "a free-standing (110) film", "atoms_in_the_bare_cut's_repeat": "Al6Os4", "nominal_thickness_nm_at_r²SCAN's_lattice": 0.44, "series": ["The (110) films of Os2Al3 (Os2Al3 type)"], "about": "The ballistic conductance counts the channels that are open along the current, with the atoms at rest. It's the most that this perfect periodic structure could pass, with ideal contacts, and isn't a resistivity: a real line conducts far less once it's longer than a mean free path, and roughness can scatter its surface's states most.", "method": "Plane-wave PAW DFT in VASP, in r²SCAN, PBEsol, RPBE and PBEsol+SOC, at 450 eV, with the datasets Al and Os, about 15 Å of vacuum and no dipole correction. The structure is r²SCAN's, and in PBEsol and RPBE it's scaled evenly to that method's own bulk volume, without being relaxed again. PBEsol+SOC adds spin–orbit coupling to PBEsol's converged potential, without further self-consistency. The self-consistent run, which gives the work function, has a Gaussian smearing of 0.06 eV, and k-points that span 60 Å or more. In its fixed potential we took the bands and their slopes at 776 k-points in r²SCAN, on a mesh that is 3 times as fine near the Fermi level. Our own script then continued each level linearly across its cell of that mesh, found the chemical potential at 300 K, and averaged the number of open channels over the electrons' energies. The bulk's values are calculated likewise, along the same direction. The nominal thickness is that of a layer that holds the conductor's atoms at the bulk's mean volume for an atom. The excess energy is at 0 K, over as much of the bulk crystal as its atoms make. 1 fΩ m² is 10⁻¹⁵ Ω m², and one quantum is 77.5 µS.", "structure_found_by": "It's a flat cut through the crystal. It keeps r²SCAN's bulk lattice along its plane, in the shortest repeat. PBEsol relaxed all its atoms, both as cut and from a shaken start with no symmetry. The shaken one ended 0.608 eV lower, and r²SCAN then relaxed that. Longer repeats and other packings weren't searched, so it needn't be the lowest form, and a real film might reconstruct or break up. r²SCAN's relaxation has 0.1 eV of smearing, and k-points that span 40 Å or more. With those it also tried a start with parallel moments and one with mixed signs. No moment of 0.1 μB stayed that lowers the cell by 3 meV, so the final runs start with no spin.", "tests": "Our sums gave free electrons' exact conductance within 1% in one, two and three dimensions, but they can miscount at a node or a small gap, usually upwards, unless the mesh there is very fine. Several metals' bulk conductances are within about 1% of those that a second code, our DFT code, gave by another method, and CoSi's and CuAl2's within 3%. A finer mesh moved most tested bulks' by at most about 1%. In seven films, of Cu, Ru, Mo, NiAl, MoP, CoSi and NbAs, a cutoff of 600 eV, 5 Å more vacuum, denser k-points or a finer mesh for the bands moved r²SCAN's conductance by at most 1.1%, its excess energy by 0.4% and its work function by 0.03 eV (0.7%). ", "lab_check": "The conductance hasn't been checked against measurements. The work functions missed our check, on 24 clean faces of ten elements, in films of 1.5 nm or more, against Derry, Kern and Worth's recommended values (as arXiv:1902.07811 quotes them). On average r²SCAN's were 0.28 eV (5.9%) off, PBEsol's 0.20 eV (4.2%) and RPBE's 0.41 eV (8.7%), mostly too low, where our mark was 5%. Their changes between faces were 38 to 43% off, against a mark of 35%, though about 89% had the right sign.", "results": {"r²SCAN": {"ballistic_conductance_along": {"[1-10]": {"in_quanta_of_2e2_over_h_per_nm_of_width": 2.07, "per_area_of_the_cross_section_per_fOhm_m2": 0.365, "the_bulk's_per_fOhm_m2": 0.558, "over_the_bulk's": 0.655, "quanta_with_the_chemical_potential_shifted_by_eV": {"-0.2": 3.06, "-0.1": 2.91, "+0.1": 1.31, "+0.2": 1.6}, "conductivity_over_the_bulk's_if_all_states_had_one_lifetime": 0.231}, "[1-1-1]": {"in_quanta_of_2e2_over_h_per_nm_of_width": 2.14, "per_area_of_the_cross_section_per_fOhm_m2": 0.378, "the_bulk's_per_fOhm_m2": 0.3, "over_the_bulk's": 1.26, "quanta_with_the_chemical_potential_shifted_by_eV": {"-0.2": 2.7, "-0.1": 2.79, "+0.1": 1.84, "+0.2": 1.55}, "conductivity_over_the_bulk's_if_all_states_had_one_lifetime": 0.871}}, "density_of_states_at_the_chemical_potential_per_eV_and_atom_of_the_conductor": 0.688, "the_bulk's_density_of_states": 0.296, "work_function_eV": 4.62, "excess_energy_eV_per_atom": 0.905, "excess_energy_per_nominal_surface_J_m2": 2.33}, "PBEsol": {"lengths_scaled_by": 0.9995, "ballistic_conductance_along": {"[1-10]": {"in_quanta_of_2e2_over_h_per_nm_of_width": 2.47, "per_area_of_the_cross_section_per_fOhm_m2": 0.436, "the_bulk's_per_fOhm_m2": 0.579, "over_the_bulk's": 0.752, "quanta_with_the_chemical_potential_shifted_by_eV": {"-0.2": 3.3, "-0.1": 3.12, "+0.1": 1.69, "+0.2": 1.99}, "conductivity_over_the_bulk's_if_all_states_had_one_lifetime": 0.293}, "[1-1-1]": {"in_quanta_of_2e2_over_h_per_nm_of_width": 2.6, "per_area_of_the_cross_section_per_fOhm_m2": 0.458, "the_bulk's_per_fOhm_m2": 0.31, "over_the_bulk's": 1.48, "quanta_with_the_chemical_potential_shifted_by_eV": {"-0.2": 3.05, "-0.1": 2.98, "+0.1": 1.97, "+0.2": 1.63}, "conductivity_over_the_bulk's_if_all_states_had_one_lifetime": 1.1}}, "density_of_states_at_the_chemical_potential_per_eV_and_atom_of_the_conductor": 0.862, "the_bulk's_density_of_states": 0.339, "work_function_eV": 4.64, "excess_energy_eV_per_atom": 0.905, "excess_energy_per_nominal_surface_J_m2": 2.33}, "RPBE": {"lengths_scaled_by": 1.0121, "ballistic_conductance_along": {"[1-10]": {"in_quanta_of_2e2_over_h_per_nm_of_width": 2.21, "per_area_of_the_cross_section_per_fOhm_m2": 0.386, "the_bulk's_per_fOhm_m2": 0.557, "over_the_bulk's": 0.692, "quanta_with_the_chemical_potential_shifted_by_eV": {"-0.2": 3.1, "-0.1": 2.92, "+0.1": 1.58, "+0.2": 2.02}, "conductivity_over_the_bulk's_if_all_states_had_one_lifetime": 0.272}, "[1-1-1]": {"in_quanta_of_2e2_over_h_per_nm_of_width": 2.32, "per_area_of_the_cross_section_per_fOhm_m2": 0.404, "the_bulk's_per_fOhm_m2": 0.299, "over_the_bulk's": 1.35, "quanta_with_the_chemical_potential_shifted_by_eV": {"-0.2": 2.96, "-0.1": 2.91, "+0.1": 1.85, "+0.2": 1.65}, "conductivity_over_the_bulk's_if_all_states_had_one_lifetime": 1.01}}, "density_of_states_at_the_chemical_potential_per_eV_and_atom_of_the_conductor": 0.772, "the_bulk's_density_of_states": 0.349, "work_function_eV": 4.43, "excess_energy_eV_per_atom": 0.771, "excess_energy_per_nominal_surface_J_m2": 1.94}, "PBEsol+SOC": {"lengths_scaled_by": 0.9995, "ballistic_conductance_along": {"[1-10]": {"in_quanta_of_2e2_over_h_per_nm_of_width": 2.25, "per_area_of_the_cross_section_per_fOhm_m2": 0.396, "the_bulk's_per_fOhm_m2": 0.554, "over_the_bulk's": 0.715, "quanta_with_the_chemical_potential_shifted_by_eV": {"-0.2": 3.15, "-0.1": 3.15, "+0.1": 1.79, "+0.2": 1.93}, "conductivity_over_the_bulk's_if_all_states_had_one_lifetime": 0.284}, "[1-1-1]": {"in_quanta_of_2e2_over_h_per_nm_of_width": 2.61, "per_area_of_the_cross_section_per_fOhm_m2": 0.461, "the_bulk's_per_fOhm_m2": 0.288, "over_the_bulk's": 1.6, "quanta_with_the_chemical_potential_shifted_by_eV": {"-0.2": 2.76, "-0.1": 2.89, "+0.1": 1.69, "+0.2": 1.31}, "conductivity_over_the_bulk's_if_all_states_had_one_lifetime": 1.22}}, "density_of_states_at_the_chemical_potential_per_eV_and_atom_of_the_conductor": 1.01, "the_bulk's_density_of_states": 0.395}}, "agreement_on_the_conductance_per_area": {"[1-10]": {"range_across_methods_as_percent_of_their_mean": 18, "it_is": "below the bulk's in every method"}, "[1-1-1]": {"range_across_methods_as_percent_of_their_mean": 20, "it_is": "above the bulk's in every method"}}, "inside_the_film": {"about": "In r²SCAN. The shares of the conductance along [1-10] weigh each state by its projections on the atoms' spheres, which favour d orbitals.", "layers": 2, "spacings_of_the_top_layers_in_the_bulk_and_here_A": [[2.196, 2.321]], "percent_of_the_conductance_by_layer_from_the_top": [["Al3Os2", 50.0], ["Al3Os2", 50.0]]}, "structure_in_r²SCAN": {"repeat_A": [[4.3928, 0.0, 0.0], [2.1964, 7.0801, 0.0]], "currents'_directions": {"[1-10]": [1.0, 0.0, 0.0], "[1-1-1]": [0.296, 0.955, 0.0]}, "atoms_A": [["Os", 4.806, 1.459, 7.595], ["Os", 2.61, 5.631, 7.595], ["Al", 4.798, 4.295, 7.306], ["Al", 2.602, 2.794, 7.306], ["Al", 2.62, 0.005, 7.282], ["Os", 1.801, 1.459, 9.56], ["Os", 3.998, 5.631, 9.56], ["Al", 1.809, 4.295, 9.849], ["Al", 4.005, 2.794, 9.849], ["Al", -0.406, 0.005, 9.873]]}, "run_times": ["r²SCAN relaxation of a bulk crystal, in VASP, 2 runs (5 atoms): 570 to 587 s each on 16 vCPUs (AMD EPYC, Intel Xeon).", "r²SCAN bands of a bulk crystal, in VASP (5 atoms): 2,963 s on 32 vCPUs (AMD EPYC).", "PBEsol relaxation of a bulk crystal, in VASP, 2 runs (5 atoms): 87 to 147 s each on 16 vCPUs (AMD EPYC).", "PBEsol bands of a bulk crystal, in VASP (5 atoms): 611 s on 32 vCPUs (AMD EPYC).", "RPBE relaxation of a bulk crystal, in VASP, 2 runs (5 atoms): 107 to 230 s each on 16 vCPUs (AMD EPYC).", "RPBE bands of a bulk crystal, in VASP (5 atoms): 566 s on 32 vCPUs (AMD EPYC).", "PBEsol bands with spin–orbit coupling of a bulk crystal, in VASP (5 atoms): 3,142 s on 32 vCPUs (Intel Xeon).", "PBEsol relaxation of a film, in VASP, 2 runs (10 atoms): 146 to 792 s each on 16 vCPUs (AMD EPYC, Intel Xeon).", "r²SCAN relaxation of a film, in VASP (10 atoms): 458 s on 16 vCPUs (Intel Xeon).", "r²SCAN single point of a film, in VASP, 2 runs (10 atoms): 301 to 600 s each on 16 vCPUs (AMD EPYC, Intel Xeon).", "r²SCAN bands of a film, in VASP (10 atoms): 5,833 s on 16 vCPUs (AMD EPYC).", "r²SCAN single point of a bulk crystal, in VASP (5 atoms): 930 s on 16 vCPUs (Intel Xeon).", "PBEsol bands of a film, in VASP (10 atoms): 1,875 s on 16 vCPUs (Intel Xeon).", "PBEsol single point of a bulk crystal, in VASP (5 atoms): 348 s on 16 vCPUs (Intel Xeon).", "RPBE bands of a film, in VASP (10 atoms): 2,732 s on 16 vCPUs (AMD EPYC).", "RPBE single point of a bulk crystal, in VASP (5 atoms): 496 s on 16 vCPUs (AMD EPYC).", "PBEsol bands with spin–orbit coupling of a film, in VASP (10 atoms): 8,356 s on 16 vCPUs (AMD EPYC)."]}